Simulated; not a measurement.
{"formula": "RbCo(SO4)2", "space_group": "P-1", "property": "effective masses", "method": {"name": "r²SCAN+U without spin–orbit coupling or phonons, as the bare bands' conductivity masses, averaged over each edge's carriers at 300 K", "program": "The DFT code and BoltzTraP2 26.3.1"}, "notes": ["A carrier's mass is the harmonic mean over directions.", "The distance to the next band is the least at one k-point, among the states within 0.1 eV of the edge.", "The moments are held in their order, which a real crystal may have lost at 300 K. Another order, even of nearly the same energy, can halve or double a heavy mass.", "Values are capped at 50 mₑ. A heavier mass is only rough, and the interpolation's noise can make it far too light.", "These masses can depend strongly on the U, and with the same U two codes differed by a quarter in one of our tests. Real carriers in such a crystal may hop as small polarons, which are left out.", "The remaining notes are on the crystal's structure and ground state.", "In our tests on oxides, the gap in r²SCAN with a U missed measured ones by 0.5 eV on average, and was about as often too wide as too narrow.", "r²SCAN+U can choose the wrong magnetic order, or give one to a crystal that really has none.", "With a U, an order of the d orbitals can distort a crystal far more than it really does."], "caution": "Some of these results are doubtful; see the notes after them.", "values": {"electron_mass_mₑ": "over 50", "electron_masses_by_direction_mₑ": {"at 8° from [110]": 31, "at 8° from [1−10]": "over 50", "along c": "over 50"}, "electron_density_of_states_mass_mₑ": 19, "effective_density_of_conduction_states_at_300_K_per_cm3": 2.1e+21, "distance_to_the_next_conduction_band_of_its_spin_eV": 0.17, "hole_mass_mₑ": 7.7, "hole_masses_by_direction_mₑ": {"at 14° from a": 4.6, "at 6° from [01−1]": 9.1, "at 25° from the normal to the ac plane": 16}, "hole_density_of_states_mass_mₑ": 11, "effective_density_of_valence_states_at_300_K_per_cm3": 8.7e+20, "distance_to_the_next_valence_band_of_its_spin_eV": 0.01}, "structure": {"cell": {"a": 4.791, "b": 4.805, "c": 8.371, "alpha": 89.1, "beta": 89.07, "gamma": 60.75}, "sites": [["Rb", "1a", 0, 0, 0], ["Co", "1b", 0, 0, 0.5], ["S", "2i", 0.3302, 0.3404, 0.2987], ["O", "2i", 0.0587, 0.6466, 0.3542], ["O", "2i", 0.286, 0.07, 0.3622], ["O", "2i", 0.3338, 0.3314, 0.1252], ["O", "2i", 0.3646, 0.6978, 0.6416]], "relaxed_in": "r²SCAN+U (U = 2.3 eV on Co)", "starting_structure": "a calculated one, made by putting other elements into a structure from the Materials Project or the Crystallography Open Database and relaxing it with the learned potential PET-OMat"}, "ground_state": {"method": "r²SCAN+U", "program": "dft", "energy_above_hull_meV_per_atom": 6, "magnetic_order": "antiferromagnetic", "kind_of_order_is_decided_in_this_method": false}, "notes_on_the_results": {"notes": ["Electrons: 31.0 mₑ at 8° from [110], 73 at 8° from [1−10] and 4300 along c, with a harmonic mean of 65. Their density-of-states mass, with all bands and valleys, is 19.4 mₑ. At the edge's own wavevector, the next band of its spin lies 0.23 eV higher. Among the states within 0.1 eV of the edge, that vertical distance falls to about 0.17 eV.", "The gap of these bands, 1.42 eV, is well under HSE06's, 2.71, but HSE06 can overstate the gaps of such compounds, so either may be the nearer.", "The magnetic cell is twice as large as the crystal's primitive cell. That folds the bands, so the next band can be the same one, brought from another wavevector.", "The remaining notes are on the crystal's structure and ground state.", "The crystal's relaxation began in space group P-3 with 12 atoms in the primitive cell, and didn't keep that symmetry.", "The crystal lies 6 meV per atom above another structure of this formula, one from OQMD in space group C2/m."], "on_the_method": {"known_error": "We have no test on magnets or on bands as narrow as its electrons' and holes', whose masses depend strongly on the functional and the U, and whose real carriers often hop as small polarons."}}, "run_times": {"this_property": ["r²SCAN+U single point with band energies, 4 runs (24 atoms, 128 k-points, spin-polarised): from 58 s (bands at 302 k-points) to 1.9 min (bands at 320 k-points) on 16 vCPUs, summing to 5.8 min.", "BoltzTraP2, band interpolation and Boltzmann transport (24 atoms, 20 bands, 363 irreducible k-points): 11 s on 4 vCPUs (AMD EPYC).", "Together these used 94 vCPU-minutes."]}}